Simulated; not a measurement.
{"formula": "FeCu3Al4", "space_group": "P4/mmm", "property": "plasma frequency and Fermi velocity", "method": {"name": "r²SCAN", "program": "The DFT code and BoltzTraP2 26.3.1", "known_error": "In our tests on 28 metals, its plasma frequencies missed the measured ones by 13% in the median and were mostly too high, most of all in the magnets Fe and FeSn, at 1.7 and 2.6 times the measured."}, "notes": ["BoltzTraP2 interpolated the bands from 270 irreducible k-points. The sums over the Fermi surface are at 300 K, without spin–orbit coupling. The plasma frequency is Drude's, unscreened. All electrons are taken to have one mean free path λ, which isn't calculated. Correlations that make electrons heavier are left out.", "These are the figures of the magnetic order that is given, and can change much with that order.", "The remaining notes are on the crystal's structure and ground state.", "r²SCAN puts the magnetic metals Cr, Fe and Co too low in energy beside many of their compounds, so one that has been made can seem unstable, most of all where that element is among its competing phases.", "r²SCAN can give a metal moments that are too large, or that the real one lacks, and can choose the wrong order."], "structure": {"cell": {"a": 2.912, "c": 11.874}, "sites": [["Fe", "1a", 0, 0, 0], ["Cu", "1b", 0, 0, 0.5], ["Cu", "2g", 0, 0, 0.2438], ["Al", "2h", 0.5, 0.5, 0.1122], ["Al", "2h", 0.5, 0.5, 0.3703]], "relaxed_in": "r²SCAN", "starting_structure": "a calculated one from the Alexandria database"}, "values": {"plasma_frequency_eV": 4.73, "rms_fermi_velocity_1e5_m_per_s": 7.55, "resistivity_times_mean_free_path_1e-16_ohm_m2": 18.5, "lowest_plasma_frequency_eV": 2.41, "highest_plasma_frequency_eV": 5.53, "resistivity_times_mean_free_path_along_best_axis_1e-16_ohm_m2": 14.0, "resistivity_times_mean_free_path_along_worst_axis_1e-16_ohm_m2": 51.1}, "ground_state": {"method": "r²SCAN", "program": "dft", "energy_above_hull_meV_per_atom": 27, "magnetic_order": "antiferromagnetic"}, "notes_on_the_results": {"notes": ["The plasma frequency is 5.53 eV in the ab plane and 2.41 along c, with a root mean square of 4.73. On their own k-mesh, these sums have 0.19 states per eV and atom at the Fermi level.", "The resistivity times λ is 14.0 × 10⁻¹⁶ Ω m² in the ab plane and 51.1 along c, with a harmonic mean of 18.5."]}, "run_times": {"this_property": ["r²SCAN single point with band energies, 5 runs (16 atoms, 432 k-points, spin-polarised): from 22 s (bands at 50 k-points) to 57 s (bands at 270 k-points) on 16 vCPUs (AMD EPYC), summing to 3.3 min.", "BoltzTraP2, band interpolation and Boltzmann transport, 3 runs (16 atoms): from 18 s (16 bands, 50 irreducible k-points) to 20 s (18 bands, 270 irreducible k-points) on 4 vCPUs (AMD EPYC), summing to 58 s.", "Together these used 56 vCPU-minutes."]}}